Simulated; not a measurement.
{"formula": "Cu2Au3Zn", "space_group": "Cmmm", "property": "Mössbauer parameters", "of": {"nucleus": "197Au"}, "method": {"name": "r²SCAN", "program": "dft", "known_error": "Those of linear gold(I) were 11 to 38% too small, and those of square-planar gold(III) up to 1.9 mm/s off, most of all where the measured one is near zero."}, "notes": ["Spin–orbit coupling is left out, which can move the gradients at and beside Au. In our tests it moved some heavy elements' by next to nothing, and Bi's in Bi₂Se₃ by over half."], "caution": "Some of these results are doubtful; see the notes after them.", "values": {"sites": {"Au1": {"isomer_shift_mm_per_s": null, "quadrupole_splitting_mm_per_s": -0.49, "Vzz_1e21_V_per_m2": -4.34, "asymmetry": 0.64, "Vzz_axis": "along a"}, "Au2": {"isomer_shift_mm_per_s": null, "quadrupole_splitting_mm_per_s": 0.62, "Vzz_1e21_V_per_m2": 5.53, "asymmetry": 0.63, "Vzz_axis": "at 69° to its shortest bond (to Cu)"}}}, "structure": {"cell": {"a": 4.256, "b": 12.784, "c": 6.55}, "sites": [["Cu", "2a", 0, 0, 0], ["Cu", "2d", 0, 0, 0.5], ["Cu", "4i", 0, 0.3321, 0], ["Au", "4l", 0, 0.5, 0.2432], ["Au", "8n", 0, 0.1666, 0.2485], ["Zn", "4j", 0, 0.3375, 0.5]], "relaxed_in": "r²SCAN", "starting_structure": "a calculated one from the Alexandria database"}, "ground_state": {"method": "r²SCAN", "program": "dft", "energy_above_hull_meV_per_atom": 4, "magnetic_order": "none"}, "notes_on_the_results": {"notes": ["The parameters are for atoms at rest. Velocities are for the γ ray of 77.3 keV. The splitting has the sign of eQVzz, for the ground level's tabulated quadrupole moment Q of +547 mb (Stone, IAEA, INDC(NDS)-0833, 2021). A site's number counts its element's sites in the structure's order.", "At Au1 the isomer shift comes out as +1.63 mm/s.", "At Au1, a coarser mesh of k-points changes the quadrupole splitting by 0.03 mm/s.", "At Au2 the isomer shift comes out as +1.70 mm/s.", "By Löwdin's projections in the DFT code, Au1's d orbitals hold 9.77 electrons, and dxy + dx²−y² − (dxz + dyz)/2 − dz² is 0.00, with z along the axis of Vzz; Au2's d orbitals hold 9.78 electrons, and dxy + dx²−y² − (dxz + dyz)/2 − dz² is 0.00, with z along the axis of Vzz. These counts move charge from anions to cations, so they compare only between sites with like neighbours, and to about 0.03 electron. A positive imbalance makes Vzz more positive, but uneven p orbitals, which aren't counted, often outweigh it.", "The isomer shift is against a source in Pt, from the density at the nucleus by a straight line that is fitted to the measured shifts of 12 sites. It misses those by nearly a fifth of their range, so the shift isn't given as a value."]}, "run_times": {"this_property": ["r²SCAN single point with electric field gradients (12 atoms, 1,050 k-points): 76 s on 4 vCPUs (Intel Xeon).", "r²SCAN single point with electric field gradients on a coarser k-mesh as a check (12 atoms, 480 k-points): 37 s on 4 vCPUs (Intel Xeon).", "r²SCAN single point (12 atoms, 480 k-points): 65 s on 4 vCPUs (AMD EPYC).", "Together these used 12 vCPU-minutes."]}}